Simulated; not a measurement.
{"formula": "MgZn2N2", "space_group": "P-3m1", "property": "refractive index and optical absorption", "method": {"name": "r²SCAN by independent particles, moved to HSE06's gap, without excitons, local fields, phonons or spin–orbit coupling", "program": "dft", "known_error": "In our tests on 54 crystals with direct gaps over 1.2 eV, it missed the refractive index measured below the gap by 3% on average, while Abbe numbers were about a quarter too high, and absorption near the edge was often only half the measured."}, "notes": ["The onsets share the error of HSE06's gap. In our tests on 150 semiconductors to which it gave 1 to 4 eV, HSE06 missed the measured gap by 0.3 eV on average, and was up to about 1 eV too narrow in ionic ones."], "caution": "Some of these results are doubtful; see the notes after them.", "structure": {"cell": {"a": 3.309, "c": 5.728}, "sites": [["Mg", "1a", 0, 0, 0], ["Zn", "2d", "1/3", "2/3", 0.3478], ["N", "2d", "1/3", "2/3", 0.7664]], "relaxed_in": "r²SCAN", "starting_structure": "a calculated one from the Alexandria database"}, "values": {"refractive_index_at_long_wavelengths": 2.52, "electronic_permittivity": 6.36, "refractive_index_at_589_nm": 2.67, "refractive_index_at_589_nm_by_polarisation": {"across c": 2.52, "along c": 2.95}, "birefringence_at_long_wavelengths": 0.184, "birefringence_at_589_nm": 0.429, "abbe_number": null, "onset_of_direct_absorption_at_1_per_μm_eV": 1.48, "onset_above_band_gap_eV": 0.02, "onset_of_direct_absorption_at_10_per_μm_eV": 2.68, "direct_absorption_at_589_nm_per_μm": 6.9, "efficiency_of_an_ideal_solar_cell_0.5_μm_thick_by_direct_absorption_percent": 31.1}, "ground_state": {"method": "r²SCAN", "program": "dft", "energy_above_hull_meV_per_atom": 30, "magnetic_order": "none"}, "notes_on_the_results": {"notes": ["Every transition is moved up by 0.76 eV, which makes the least direct gap 1.45 eV, as in HSE06. That is also its band gap.", "The transition across r²SCAN's least direct gap, at Γ, is allowed: its Kane energy 2|p|²/m is 4.0 eV, as a mean over polarisations (6.0 across c and 0.00 along c). That is summed over the 2 transitions within about 0.03 eV of the lowest.", "Some polarisation reaches 1 per μm at 1.46 eV, and at 1.76 eV all of them do, a spread of 0.29 eV. By axis, it is first reached at 1.46 eV across c and 1.76 eV along c.", "Up to 8 eV, the mean ε₂, smoothed, has a peak of 7.3 at 5.8 eV.", "Light of 589 nm lies above the direct gap, so the index there is the real part of a complex one, which we haven't tested and which can change fast with the wavelength. The mean index doesn't rise from 656 nm to 486, where it is 2.73 and 2.60, so it has no Abbe number.", "Sunlight (AM1.5G) offers 30.7 mA/cm² above the band gap of 1.45 eV, of which a film 500 nm thick on a mirror, with no reflection at its front, absorbs 29.2. With only the radiative loss of a perfect absorber with that gap, a film's efficiency would be 31.1%. That is as uncertain as the absorption near the edge.", "The shift exceeds the gap that it corrects, so the strength of the absorption near the edge is uncertain.", "The remaining notes are on the crystal's structure and ground state.", "At its size, the gap in r²SCAN is typically 20 to 40% too narrow, by our tests, and can be under half the real one."]}, "run_times": {"this_property": ["HSE06 single point (5 atoms, 320 k-points): 9 s on 16 vCPUs (AMD EPYC).", "r²SCAN single point with independent-particle optics, 2 runs (5 atoms, 648 k-points): 5 s (1 k-point for the optics, 7 empty bands) and 2.5 min (14 empty bands) on 4 vCPUs (AMD EPYC).", "Together these used 13 vCPU-minutes."]}}